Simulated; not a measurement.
{"formula": "Ca3PbO", "space_group": "Pm-3m", "property": "surface energy and band edges", "of": {"face": "(1 1 1)", "termination": "half a plane of O, with Ca3Pb at 1.40 Å beneath it as cut"}, "method": {"name": "r²SCAN on a slab, with HSE06 for the band edges that are marked so", "program": "dft", "known_error": "In our tests on ten faces, ionisation energies were on average 0.4 eV off in HSE06 and 0.8 in r²SCAN, and up to 1.1 and 1.7 too low (MgO), and seven faces' affinities 0.3 and 0.4 eV off on average, and up to 0.9 and 1.2; the surface energy is untested."}, "notes": ["The cut leaves half of one plane on each side, and a face that ends in a whole plane can have very different values.", "The cut breaks 14.8 Ca–Pb (3.42 Å) and 7.4 Ca–O (2.42 Å) bonds per nm², for the two new faces together.", "The slab is bare and stoichiometric. A learned potential (PET-OMat) chose its cut and starting positions, from which r²SCAN relaxed it, with its middle held. A reconstruction may have been missed.", "The remaining notes are on the crystal's structure and ground state.", "Without spin–orbit coupling, the gap in r²SCAN of a compound of Pb, Bi or Po can be far wider than the real one, as it is in PbTe and Bi₂Te₃.", "With spin–orbit coupling a gap in r²SCAN is usually too narrow, so it needn't be nearer the real one than the gap without."], "caution": "Some of these results are doubtful; see the notes after them.", "values": {"surface_energy_J_per_m2": 1.08, "ionisation_energy_eV": 3.44, "electron_affinity_eV": 3.25, "ionisation_energy_hse06_eV": 3.56, "electron_affinity_hse06_eV": 3.16, "gap_at_face_eV": 0.19, "tensile_surface_stress_averaged_over_directions_N_per_m": -0.5, "outer_atoms_move_out_from_slab_middle_A": {"O": -0.41}}, "structure": {"cell": {"a": 4.837}, "sites": [["Ca", "3c", 0, 0.5, 0.5], ["Pb", "1a", 0, 0, 0], ["O", "1b", 0.5, 0.5, 0.5]], "relaxed_in": "r²SCAN", "starting_structure": "a measured one from the Crystallography Open Database", "slab": {"atoms": 80, "thickness_A": 22.3, "surface_cell": {"a": 6.84, "b": 11.85, "gamma": 90.0}}}, "ground_state": {"method": "r²SCAN", "program": "dft", "energy_above_hull_meV_per_atom": 0, "magnetic_order": "none"}, "notes_on_the_results": {"notes": ["Those differ slightly, which adds to the error of any difference between the runs, and can by itself fail a check.", "The values leave out spin–orbit coupling, which takes the crystal's gap from 0.19 to 0.00 eV, and can move both band edges. If it inverts the bands, the real face may have states that cross the gap."]}, "run_times": {"this_property": ["The learned potential PET-OMat, first guess at the structure, which DFT may not use (5 atoms): 8 s on 4 vCPUs (AMD EPYC).", "The learned potential PET-OMat, screening and relaxations of candidate slabs, 3 runs (at most 128 atoms): from 34 s (1 face) to 1.9 min (7 faces) on 16 vCPUs (AMD EPYC), summing to 3.1 min.", "r²SCAN single point, 8 runs: from 8 s (5 atoms, 252 k-points) to 67 s (25 atoms, 36 k-points, cell with vacuum) on 4 vCPUs (Intel Xeon), summing to 4.0 min.", "r²SCAN single point, 9 runs: from 14 s (10 atoms, 1,008 k-points) to 56 s (80 atoms, 15 k-points, cell with vacuum) on 16 vCPUs, summing to 4.0 min.", "r²SCAN relaxation in a fixed cell, 7 runs (cell with vacuum): from 36 s (30 atoms, 15 k-points, 5 steps) to 97 s (50 atoms, 32 k-points, 6 steps) on 16 vCPUs, summing to 6.2 min.", "r²SCAN single point, 2 runs (72 k-points, cell with vacuum): 72 s (30 atoms) and 7.2 min (50 atoms) on 16 vCPUs.", "r²SCAN single point (30 atoms, 15 k-points, cell with vacuum): 3.5 min on 4 vCPUs (Intel Xeon).", "HSE06 single point (5 atoms, 128 k-points): 9 s on 16 vCPUs (AMD EPYC).", "HSE06 single point with band energies (5 atoms, 128 k-points, bands at 2 k-points): 13 s on 16 vCPUs (AMD EPYC).", "r²SCAN single point with band energies, 2 runs (5 atoms, bands at 1 k-point): 6 s (128 k-points) and 7 s (256 k-points) on 4 vCPUs (Intel Xeon).", "r²SCAN single point with band energies, 2 runs (cell with vacuum): 45 s (35 atoms, 30 k-points, bands at 22 k-points) and 2.2 min (80 atoms, 15 k-points, bands at 14 k-points) on 16 vCPUs (AMD EPYC).", "HSE06 single point (30 atoms, 15 k-points, cell with vacuum): 17 min on 16 vCPUs (AMD EPYC).", "HSE06 single point, 2 runs (cell with vacuum): 42 s (25 atoms, 12 k-points) and 3.4 min (60 atoms, 6 k-points) on 16 vCPUs (AMD EPYC).", "Together these used 13 vCPU-hours.", "These runs were for 5 cuts of its faces together."]}}